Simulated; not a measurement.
{"formula": "K3Ge2Nb3O13", "space_group": "P-62m", "property": "orbital make-up of the electronic states", "method": {"name": "r²SCAN, with Löwdin's projections of the states", "program": "our DFT code", "known_error": "In our tests on 61 crystals, our DFT code and VASP agreed within 0.05 eV on a centre and 1 point on a share nine times in ten, but another choice of orbitals often changes a share by 10 to 60% of itself, and typically moves a centre by 0.1 eV, or by 0.3 for an early metal's d and 0.7 for a metal's p."}, "notes": ["Our DFT code projects the states on free atoms' orbitals, made orthogonal by Löwdin's method, and our own script averages over energy, so counts and shares are approximate.", "A shell's centre is the mean energy of the middle 80% of its filled states, over all its element's atoms, and its marks are the means around their 10% and 90% points. Its count includes its share of the bonds, so a formally empty shell has one too.", "What a shell has below the lowest energy that is counted, as in the 2s bands of N, O and F, is left out, so its count can be short.", "Energies are from the valence-band top, and states are counted down to −12 eV, or −17 for K 3p and Ge 4s. A shell may have gaps between its marks, so its centre is a mean and needn't be a level. Weight in a distant band can pull a mark far out, and the centre too.", "The shares of the highest filled and the lowest empty state are means over any states that are degenerate with them. Those within 0.3 eV can differ, since a flatter band nearby can outweigh that state.", "The rest of the states lies in shells that aren't named, such as most elements' outer s, or in no orbital, as between the atoms. Most metals' empty p shells aren't projected on, so their neighbours' counts and shares take in part of that weight.", "The remaining notes are on the crystal's structure and ground state.", "In a wide-gap oxide of Ti, V, Nb, Ta, Mo or W, the gap in r²SCAN is typically 0 to 15% below the measured edge of absorption, by our tests."], "values": {"filled_shells": {"K 3p": {"electrons_per_atom": 6.0, "centre_eV": -11.59, "lower_mark_eV": -11.9, "upper_mark_eV": -11.3}, "Ge 4s": {"electrons_per_atom": 0.5, "centre_eV": -7.61, "lower_mark_eV": -8.4, "upper_mark_eV": -5.5}, "Ge 4p": {"electrons_per_atom": 1.0, "centre_eV": -4.31, "lower_mark_eV": -6.3, "upper_mark_eV": -1.8}, "Nb 4d": {"electrons_per_atom": 2.5, "centre_eV": -3.46, "lower_mark_eV": -5.2, "upper_mark_eV": -1.7}, "O 2p": {"electrons_per_atom": 5.0, "centre_eV": -2.17, "lower_mark_eV": -4.9, "upper_mark_eV": -0.5}}, "shares_within_0.3_eV_of_the_valence_band_top_percent": {"O 2p": 97, "Nb 4d": 1, "the rest": 2}, "shares_within_0.3_eV_of_the_conduction_band_bottom_percent": {"Nb 4d": 87, "O 2p": 11, "Ge 4p": 1, "the rest": 2}, "shares_of_the_highest_filled_state_percent": {"O 2p": 97, "Nb 4d": 1, "the rest": 1}, "shares_of_the_lowest_empty_state_percent": {"Nb 4d": 88, "O 2p": 10, "Ge 4p": 1, "the rest": 1}}, "structure": {"cell": {"a": 9.283, "c": 7.752}, "sites": [["K", "3f", 0.3975, 0, 0], ["K", "3g", 0.3924, 0, 0.5], ["Ge", "4h", "1/3", "2/3", 0.2262], ["Nb", "6i", 0.7686, 0, 0.2501], ["O", "2c", "1/3", "2/3", 0], ["O", "3f", 0.7202, 0, 0], ["O", "3g", 0.7945, 0, 0.5], ["O", "6i", 0.1732, 0, 0.2199], ["O", "12l", 0.1771, 0.7033, 0.2914]], "relaxed_in": "r²SCAN", "starting_structure": "a calculated one from the Materials Project"}, "ground_state": {"method": "r²SCAN", "program": "our DFT code", "energy_above_hull_meV_per_atom": 28, "magnetic_order": "none"}, "notes_on_the_results": {"notes": ["The highest energy at which K 3p holds most of the states is −11.27 eV, and the next band begins 2.80 eV above that."]}, "run_times": {"this_property": ["Our DFT code, r²SCAN single point with density of states (42 atoms, 36 k-points, 7×7×7 k-mesh for the density of states): 95 s on 16 vCPUs (AMD EPYC)."]}}